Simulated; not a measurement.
{"formula": "CrGa12Al6", "space_group": "P-1", "property": "Bader charges", "method": {"name": "r²SCAN, with Bader's analysis of the density", "program": "our DFT code", "known_error": "In our tests on over 100 crystals, our DFT code's and VASP's mean charges of an element differed by 0.01 e in the median, and by about 0.3 e at most, in perchlorates, where our DFT code's match a calculation with all the electrons."}, "notes": ["Sites are numbered by element in the order of the structure's list, and are given only where an element's atoms differ by 0.05 e or more.", "A Bader charge is not an oxidation state: in a salt it's usually smaller, and in an alloy it also counts how the atoms share the space.", "Our own script averages the atoms' charges, and gives any maximum of the density on a bond between two like atoms of a non-metal or metalloid to those atoms.", "Electrons between the atoms, as in an electride, count as an atom's unless the density has a maximum there.", "The remaining notes are on the crystal's structure and ground state.", "r²SCAN puts the magnetic metals Cr, Fe and Co too low in energy beside many of their compounds, so one that has been made can seem unstable, most of all where that element is among its competing phases.", "r²SCAN can give a metal moments that are too large, or that the real one lacks, and can choose the wrong order."], "structure": {"cell": {"a": 6.936, "b": 7.204, "c": 7.23, "alpha": 74.6, "beta": 79.92, "gamma": 80.55}, "sites": [["Cr", "1a", 0, 0, 0], ["Ga", "2i", 0.0026, 0.6727, 0.8593], ["Ga", "2i", 0.1431, 0.9773, 0.3448], ["Ga", "2i", 0.2436, 0.5012, 0.5522], ["Ga", "2i", 0.3349, 0.1378, 0.9848], ["Ga", "2i", 0.4386, 0.8059, 0.5246], ["Ga", "2i", 0.4931, 0.4659, 0.8113], ["Al", "2i", 0.1006, 0.6324, 0.2202], ["Al", "2i", 0.2076, 0.1243, 0.6389], ["Al", "2i", 0.348, 0.7998, 0.8995]], "relaxed_in": "r²SCAN", "starting_structure": "a calculated one from the Alexandria database"}, "values": {"mean_charges_e": {"Cr": 0.14, "Ga": -0.44, "Al": 0.85}, "charges_of_unlike_sites_e": {"Ga1": -0.42, "Ga2": -0.4, "Ga3": -0.43, "Ga4": -0.54, "Ga5": -0.44, "Ga6": -0.38, "Al1": 0.81, "Al2": 0.88, "Al3": 0.86}, "mean_basin_volumes_Å3": {"Cr": 14.0, "Ga": 20.7, "Al": 12.9}}, "ground_state": {"method": "r²SCAN", "program": "our DFT code", "energy_above_hull_meV_per_atom": 119, "magnetic_order": "antiferromagnetic"}, "notes_on_the_results": {"notes": ["The remaining notes are on the crystal's structure and ground state.", "The crystal's relaxation began in space group R-3 with 19 atoms in the primitive cell, and didn't keep that symmetry."]}, "run_times": {"this_property": ["Our DFT code, r²SCAN single point with Bader charges (38 atoms, 144 k-points, spin-polarised): 7.5 min on 16 vCPUs (Intel Xeon)."]}}